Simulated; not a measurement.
{"formula": "Pt5As2", "space_group": "C2/c", "property": "Bader charges", "method": {"name": "r²SCAN, with Bader's analysis of the density", "program": "our DFT code", "known_error": "In our tests on over 100 crystals, our DFT code's and VASP's mean charges of an element differed by 0.01 e in the median, and by about 0.3 e at most, in perchlorates, where our DFT code's match a calculation with all the electrons."}, "notes": ["A Bader charge is not an oxidation state: in a salt it's usually smaller, and in an alloy it also counts how the atoms share the space.", "Our own script averages the atoms' charges, and gives any maximum of the density on a bond between two like atoms of a non-metal or metalloid to those atoms.", "Electrons between the atoms, as in an electride, count as an atom's unless the density has a maximum there.", "The values leave out spin–orbit coupling."], "structure": {"cell": {"a": 11.024, "b": 5.593, "c": 7.582, "beta": 98.18}, "sites": [["Pt", "4e", 0, 0.0974, 0.25], ["Pt", "8f", 0.1187, 0.2583, 0.9655], ["Pt", "8f", 0.137, 0.225, 0.5882], ["As", "8f", 0.1604, 0.4045, 0.2769]], "relaxed_in": "r²SCAN", "starting_structure": "a calculated one from the Open Quantum Materials Database"}, "values": {"mean_charges_e": {"Pt": -0.19, "As": 0.48}, "mean_basin_volumes_Å3": {"Pt": 17.6, "As": 13.8}}, "ground_state": {"method": "r²SCAN", "program": "our DFT code", "energy_above_hull_meV_per_atom": 0, "magnetic_order": "none"}, "run_times": {"this_property": ["Our DFT code, r²SCAN single point with Bader charges (14 atoms, 450 k-points): 24 s on 16 vCPUs (AMD EPYC)."]}}